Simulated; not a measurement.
{"formula": "Ag4Cl5", "space_group": "P-1", "property": "electric field gradients and quadrupole couplings", "method": {"name": "r²SCAN+rVV10", "program": "dft", "known_error": "In our tests on 74 crystals, 83 quadrupole couplings of various elements lay typically 10% from the measured ones, and within 25% four times in five, though small ones can be far off."}, "notes": ["The gradients are for atoms at rest. Vzz is the tensor's principal value of largest size. A coupling is the size of eQVzz/h, for the isotope's tabulated quadrupole moment Q (Stone, IAEA, INDC(NDS)-0833, 2021). A site's number counts its element's sites in the structure's order."], "caution": "Some of these results are doubtful; see the notes after them.", "structure": {"cell": {"a": 3.87, "b": 6.123, "c": 8.535, "alpha": 101.35, "beta": 88.17, "gamma": 101.33}, "sites": [["Ag", "2i", 0.1762, 0.2451, 0.5998], ["Ag", "2i", 0.3699, 0.7111, 0.8934], ["Cl", "1a", 0, 0, 0], ["Cl", "2i", 0.3127, 0.7856, 0.6083], ["Cl", "2i", 0.3008, 0.6209, 0.1881]], "relaxed_in": "r²SCAN+rVV10", "starting_structure": "a calculated one from the Alexandria database"}, "values": {"sites": {"Ag1": {"Vzz_1e21_V_per_m2": 5.67, "asymmetry": 0.36}, "Ag2": {"Vzz_1e21_V_per_m2": -1.71, "asymmetry": 0.84}, "Cl1": {"Vzz_1e21_V_per_m2": 14.9, "asymmetry": 0.89, "Vzz_axis": "towards a neighbouring Ag", "isotope": "35Cl", "quadrupole_coupling_size_MHz": 29.5, "highest_NQR_line_MHz": 16.6}, "Cl2": {"Vzz_1e21_V_per_m2": 8.71, "asymmetry": 0.9, "Vzz_axis": "at 12° to its shortest bond (to Ag)", "isotope": "35Cl", "quadrupole_coupling_size_MHz": 17.2, "highest_NQR_line_MHz": 9.71}, "Cl3": {"Vzz_1e21_V_per_m2": -7.61, "asymmetry": 0.49, "Vzz_axis": "at 66° to its shortest bond (to Ag)", "isotope": "35Cl", "quadrupole_coupling_size_MHz": 15.0, "highest_NQR_line_MHz": 7.81}}}, "ground_state": {"method": "r²SCAN+rVV10", "program": "dft", "energy_above_hull_meV_per_atom": 26, "magnetic_order": "none"}, "notes_on_the_results": {"notes": ["By Löwdin's projections, Cl1's p orbital along the axis of Vzz holds 1.70 electrons, and the two across it 1.93 each on average; Cl2's p orbital along the axis of Vzz holds 1.77 electrons, and the two across it 1.90 each on average; Cl3's p orbital along the axis of Vzz holds 1.91 electrons, and the two across it 1.81 each on average. These counts move charge from anions to cations, so they compare only between sites with like neighbours, and to about 0.03 electron. In our tests such counts followed large changes of a gradient, but not always those of about 10%.", "At Ag1 and Ag2, a coarser mesh of k-points may change the gradient by up to a quarter, or by 0.04 × 10²¹ V/m² where it is small.", "Where the asymmetry is near 1, Vzz's sign and axis say little.", "The remaining notes are on the crystal's structure and ground state.", "The crystal's relaxation moved far from the starting structure.", "By the formula's charges, there are holes on its Ag or its anions, which r²SCAN+rVV10 may spread too far. So the real crystal may have moments or a gap, as most other salts with such holes do in our calculations."]}, "run_times": {"this_property": ["r²SCAN+rVV10 single point with electric field gradients, 2 runs (9 atoms): 14 s (1,080 k-points) and 34 s (2,340 k-points) on 16 vCPUs (AMD EPYC).", "r²SCAN+rVV10 single point (9 atoms, 462 k-points): 30 s on 16 vCPUs (Intel Xeon).", "Together these used 21 vCPU-minutes."]}}